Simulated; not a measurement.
{"formula": "CsBi2", "space_group": "Fd-3m", "property": "sound speeds, the Debye temperature, and rough estimates of the thermal conductivity", "method": {"name": "Christoffel's equation for sound, starting from the crystal as relaxed in vdW-DF2", "program": "VASP 6.6.1", "run_in": "vdW-DF2", "by_quantity": ["Debye temperature, longitudinal speed of sound, transverse speed of sound: vdW-DF2, from the elastic constants"], "in_general": "The elastic constants, from strained cells in the ground state's own method, give the speeds and the Debye temperature. Cahill's model gives the conductivity of a glass, and Slack's formula a rough one for the crystal, with no scattering calculated and the anharmonicity guessed from Poisson's ratio. In our test on 51 measured crystals, with r²SCAN's elastic constants, Slack's was typically off by a factor of 2.6, either way. The ground state's own program gives the stresses. Our own scripts fit the elastic constants to them, and apply the published formulas."}, "structure": {"origin_choice": 2, "cell": {"a": 10.151}, "sites": [["Cs", "8a", 0.125, 0.125, 0.125], ["Bi", "16d", 0.5, 0.5, 0.5]], "relaxed_in": "vdW-DF2", "starting_structure": "a calculated one from the Materials Project"}, "values": {"longitudinal_sound_speed_of_a_polycrystal_in_km/s": 2.2, "shear_sound_speed_of_a_polycrystal_in_km/s": 1.05, "Debye_mean_of_the_sound_speeds_in_km/s": 1.18, "highest_sound_speed_in_any_direction_in_km/s": 2.25, "lowest_sound_speed_in_any_direction_in_km/s": 0.99, "acoustic_impedance_of_a_polycrystal_in_MRayl": 15.4, "Debye_temperature_from_the_elastic_constants_in_K": 100, "least_lattice_thermal_conductivity_at_300_K_by_Cahill's_model_in_W/(m_K)": 0.19, "lattice_thermal_conductivity_at_300_K_by_Slack's_formula_in_W/(m_K)": null}, "notes_on_the_results": {"notes": ["Sound, from the elastic constants by VASP's vdW-DF2: in a polycrystal 2.20 km/s lengthwise and 1.05 in shear, from a bulk modulus of 23.5 GPa, a shear modulus of 7.7 GPa and a density of 7.00 g/cm³. Its acoustic impedance is 15.4 MRayl.", "The three waves' speeds in km/s are 2.25, 0.99 and 0.99 along a. Over all directions they range from 0.99 to 2.25.", "Debye temperature: 100 K, from a mean speed of 1.18 km/s, which is over the single crystal's directions and weights the slowest waves most.", "Cahill's model gives 0.19 W/(m K) at 300 K for the conductivity that its lattice would have as a glass, which is roughly the least that it could have.", "In vdW-DF2 it is a metal, whose electrons carry and scatter heat, so Slack's estimate is left out."]}, "run_times": {"this_calculation": ["The learned potential PET-OMat, finite-difference Hessian to precondition DFT's relaxation, 2 runs (6 atoms): 7 s each on 4 vCPUs (Intel Xeon).", "VASP, vdW-DF2 relaxation in a fixed cell for the elastic constants, 2 runs (6 atoms, 10×10×10 k-mesh, 3 steps): 14 to 18 min each on 16 vCPUs (AMD EPYC).", "Together these used 8.5 vCPU-hours."]}}